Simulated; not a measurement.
{"formula": "Cu2HgF4", "space_group": "C2/c", "property": "plasma frequency and Fermi velocity", "method": {"name": "r²SCAN", "program": "The DFT code and BoltzTraP2 26.3.1", "known_error": "In our tests on 28 metals, its plasma frequencies missed the measured ones by 13% in the median and were mostly too high, most of all in the magnets Fe and FeSn, at 1.7 and 2.6 times the measured."}, "notes": ["BoltzTraP2 interpolated the bands from 2050 irreducible k-points. The sums over the Fermi surface are at 300 K, without spin–orbit coupling. The plasma frequency is Drude's, unscreened. All electrons are taken to have one mean free path λ, which isn't calculated. Correlations that make electrons heavier are left out.", "These are the figures of the magnetic order that is given, and can change much with that order.", "The remaining notes are on the crystal's structure and ground state.", "Without a U, r²SCAN can turn an insulating oxide or halide with moments into a metal.", "r²SCAN can give a metal moments that are too large, or that the real one lacks, and can choose the wrong order."], "caution": "Some of these results are doubtful; see the notes after them.", "values": {"plasma_frequency_eV": 2.68, "rms_fermi_velocity_1e5_m_per_s": 3.97, "resistivity_times_mean_free_path_1e-16_ohm_m2": 44.5, "lowest_plasma_frequency_eV": 0.88, "highest_plasma_frequency_eV": 4.47, "resistivity_times_mean_free_path_along_best_axis_1e-16_ohm_m2": 20.4, "resistivity_times_mean_free_path_along_worst_axis_1e-16_ohm_m2": 111, "spin_polarisation_of_current_percent": 21}, "structure": {"cell": {"a": 9.709, "b": 8.811, "c": 5.525, "beta": 115.82}, "sites": [["Cu", "4a", 0, 0, 0], ["Cu", "4c", 0.25, 0.25, 0], ["Hg", "4e", 0, 0.4833, 0.25], ["F", "8f", 0.0909, 0.1958, 0.0946], ["F", "8f", 0.1888, 0.0881, 0.7461]], "relaxed_in": "r²SCAN", "starting_structure": "a calculated one from the Alexandria database"}, "ground_state": {"method": "r²SCAN", "program": "dft", "energy_above_hull_meV_per_atom": 76, "magnetic_order": "ferromagnetic", "kind_of_order_is_decided_in_this_method": false}, "notes_on_the_results": {"notes": ["The plasma frequency is 4.47 eV at 2° from c, 0.89 along b and 0.88 at 2° from the normal to the bc plane, with a root mean square of 2.68.", "The resistivity times λ is 20.4 × 10⁻¹⁶ Ω m² at 9° from c, 105 along b and 111 at 9° from the normal to the bc plane, with a harmonic mean of 44.5.", "The mean plasma frequency is 2.08 eV for the majority spin and 1.68 eV for the minority spin, which add in squares. In these sums the two spins have 0.01 and 0.25 states per eV and atom, with root-mean-square velocities of 13.2 and 2.56 × 10⁵ m/s. With one relaxation time, the current's spin polarisation is 21%, in favour of the majority spin.", "Its free electrons move almost only along one direction. Such a metal often opens a gap by a Peierls distortion, which needs a larger cell or less symmetry than the relaxation allows.", "The remaining notes are on the crystal's structure and ground state.", "The magnetic order is undecided, since the lowest states are too close to rank with confidence."]}, "run_times": {"this_property": ["r²SCAN single point with band energies, 12 runs (14 atoms, 490 k-points, spin-polarised): from 44 s (bands at 410 k-points) to 81 s (bands at 320 k-points) on 16 vCPUs (Intel Xeon), summing to 13 min.", "BoltzTraP2, band interpolation and Boltzmann transport, 4 runs (14 atoms, 5 bands): from 5 s (114 irreducible k-points) to 18 s (2,050 irreducible k-points) on 4 vCPUs (Intel Xeon), summing to 34 s.", "Together these used 3.4 vCPU-hours."]}}